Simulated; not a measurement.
{"formula": "Cs5NaAs2", "space_group": "P6_3/mmc", "property": "refractive index and optical absorption", "method": {"name": "r²SCAN+rVV10 by independent particles, moved to HSE06's gap, without excitons, local fields, phonons or spin–orbit coupling", "program": "dft", "known_error": "In our tests on 54 crystals with direct gaps over 1.2 eV, it missed the refractive index measured below the gap by 3% on average, while Abbe numbers were about a quarter too high, and absorption near the edge was often only half the measured."}, "caution": "Some of these results are doubtful; see the notes after them.", "structure": {"cell": {"a": 6.326, "c": 21.077}, "sites": [["Cs", "2c", "1/3", "2/3", 0.25], ["Cs", "4e", 0, 0, 0.1253], ["Cs", "4f", "1/3", "2/3", 0.0525], ["Na", "2d", "1/3", "2/3", 0.75], ["As", "4f", "1/3", "2/3", 0.62]], "relaxed_in": "r²SCAN+rVV10", "starting_structure": "a calculated one from the Alexandria database"}, "values": {"refractive_index_at_long_wavelengths": 2.62, "electronic_permittivity": 6.89, "refractive_index_at_589_nm": 2.7, "refractive_index_at_589_nm_by_polarisation": {"across c": 2.73, "along c": 2.71}, "birefringence_at_long_wavelengths": 0.131, "birefringence_at_589_nm": 0.011, "abbe_number": null, "onset_of_direct_absorption_at_1_per_μm_eV": 0.92, "onset_above_band_gap_eV": 0.42, "onset_of_direct_absorption_at_10_per_μm_eV": 1.51, "direct_absorption_at_589_nm_per_μm": 13, "efficiency_of_an_ideal_solar_cell_0.5_μm_thick_by_direct_absorption_percent": 11.2}, "ground_state": {"method": "r²SCAN+rVV10", "program": "dft", "energy_above_hull_meV_per_atom": 29, "magnetic_order": "none"}, "notes_on_the_results": {"notes": ["Every transition is moved up by 0.27 eV, which makes the least direct gap 0.83 eV, as in HSE06. The band gap in HSE06 is 0.51 eV, and without phonons nothing is absorbed between the two.", "The transition across r²SCAN+rVV10's least direct gap, at Γ, is weak: its Kane energy 2|p|²/m is 0.59 eV, as a mean over polarisations (0.00 across c and 1.8 along c). The first transition at that point whose mean Kane energy is 1 eV or more lies 0.26 eV higher.", "Some polarisation reaches 1 per μm at 0.84 eV, and at 1.09 eV all of them do, a spread of 0.25 eV. By axis, it is first reached at 1.09 eV across c and 0.84 eV along c.", "Up to 8 eV, the mean ε₂, smoothed by 0.1 eV, has peaks of 5.5 at 1.7 eV, 9.0 at 3.3 eV and 2.7 at 5.8 eV.", "Light of 589 nm lies above the direct gap, so the index there is the real part of a complex one, which we haven't tested and which can change fast with the wavelength. The mean index rises by 0.1865 from 656 to 486 nm, for an Abbe number of 9.2, which doesn't count, since the crystal absorbs at or near those wavelengths.", "Sunlight (AM1.5G) offers 66.5 mA/cm² above the band gap of 0.51 eV, of which a film 500 nm thick on a mirror, with no reflection at its front, absorbs 50.1 by direct transitions. With only the radiative loss of a perfect absorber with that gap, a film's efficiency would be 11.2%.", "The onsets share the error of HSE06's gap. In our tests on 27 semiconductors to which it gave under 1 eV, HSE06 missed the measured gap by 0.2 eV on average.", "The remaining notes are on the crystal's structure and ground state.", "In r²SCAN+rVV10, a gap as narrow as this crystal's is often half the real one, or less."]}, "run_times": {"this_property": ["HSE06 single point with band energies, 2 runs (16 atoms, 32 k-points): 55 s (bands at 2 k-points) and 78 s (bands at 3 k-points) on 32 vCPUs (Intel Xeon).", "r²SCAN+rVV10 single point with independent-particle optics (16 atoms, 72 k-points, 203 bands, k·p interpolation between the k-points): 5.6 min on 4 vCPUs (Intel Xeon).", "r²SCAN+rVV10 single point with independent-particle optics (16 atoms, 72 k-points, 1 k-point for the optics, 30 empty bands): 2.6 min on 4 vCPUs (Intel Xeon).", "Together these used 1.7 vCPU-hours."]}}